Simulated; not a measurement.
{"fragment": "CCHCHCHC", "formula": "C5H3", "face": "CoAl(110)", "about": "Part of a network of reactions for the thermal atomic layer deposition of CoAl on itself. The slab was cut from the crystal at rev-vdW-DF2's lattice (a = 2.839 Å), and is 6.2 Å thick, with its lowest 50% of atoms held and Al and Co outermost. It's the face that NiAl and RhAl have lowest in rev-vdW-DF2, and its surface energy is 5% above that of CoAl's own lowest, (210), at the middle of the film's range of chemical potentials. In rev-vdW-DF2's tests of this slab with Cl, CO and an adatom, a finer k-mesh than the energies' moved an energy of adsorption by up to 0.02 eV (0.8%), a wider cell (where the site was the same) by 0.006 eV (0.3%), and more held layers by 0.04 eV (1.9%), where the percentages are of those energies' mean size. The clean slab has no moment in rev-vdW-DF2, but r²SCAN+rVV10 has a magnetic state that is 41 meV an atom lower, which isn't used.", "method": "Plane-wave PAW DFT. rev-vdW-DF2 made the structures and vibrations, from starts that learned potentials proposed, and r²SCAN+rVV10, optB88-vdW and RPBE are single points on those structures. optB88-vdW is close kin to rev-vdW-DF2, so their agreement shows little, and RPBE has no dispersion, so it binds large fragments too weakly. A star marks what is adsorbed. Each fragment is alone in its cell on a clean face, where a film that grows is crowded and rough. Energies are electronic, with no zero-point energy unless they say so. The slab is Al32Co32, with its lowest 32 atoms held, in a cell of 0.91 nm² by 22.5 Å, with a dipole correction. Its k-mesh is 2×2 shifted for structures and 3×3 shifted for energies, which are extrapolated from a Gaussian smearing of 0.2 eV. Each energy had a search for lower electronic states. rev-vdW-DF2's also tested for a magnet, and the other methods have spin only where it found one. Free molecules and solids were relaxed in rev-vdW-DF2 too, in cells and meshes of their own, and each method has one cutoff for them and the slab. Atoms count as bonded within 1.22 times the sum of their covalent radii plus 0.1 Å, and hollows of different stacking aren't told apart. Wavenumbers are with the slab held still, so by the reduced mass the stretch of a bond to one of its atoms is too low, by up to about half where that atom is much the lighter.", "search": "The learned potential PET-MAD relaxed 112 starts, which were made by docking it at random sites. It then tried 96 changes to the lowest. Another learned potential relaxed 144 more starts. DFT relaxed 2 of the proposed structures.", "known_errors": ["Against 9 binding energies of H, O and small molecules on Ru, Rh and Ir, derived from measurements, the mean absolute error was 0.33 eV (29% of the mean size) in rev-vdW-DF2, 0.49 (43%) in r²SCAN+rVV10, 0.33 (29%) in optB88-vdW and 0.29 (25%) in RPBE. In rev-vdW-DF2, all of them were too strong. RPBE's error is mostly that of NH₃ and two alkanes, which it binds too weakly or not at all. In rev-vdW-DF2, 7 differences between them of over 0.2 eV (0.61 on average) were 25% off, and 100% had the right sign. So rev-vdW-DF2 missed our pass mark (0.2 eV and 25%, with differences under 50% off and 85% right in sign). Trends between faces are barely tested. No measured case had a halogen, a precursor or a large ligand, or was on Mo or a compound.", "A random 75 early fragments were searched again, about three times as hard and from another seed. In rev-vdW-DF2 that found a state over 0.1 eV lower (3% of a mean formation energy) in 6 of them, by at most 0.8 eV. The larger ones among them had had about 50 to 65 starts on PET-MAD, where later ones have 112."], "first_starts_that_became_something_else_on_PET-MAD": {"cyclo[CCCHCHCH]*": 6, "cyclo[CCH(CHC)CH]*": 1, "CHCCHCHC*": 1}, "formation_energy_eV": {"reaction": "5 CH4(g) → CCHCHCHC* + 8.5 H2(g)", "rev-vdW-DF2": 4.7, "r²SCAN+rVV10": 5.3, "optB88-vdW": 4.74, "RPBE": 6.06, "range": "1.36 eV, 26% of their mean size (0.60 eV without RPBE)", "signs": "agree"}, "in_rev-vdW-DF2": {"bonded": "C to 2 Al and 2 Co (×2)", "bonds_to_the_slab_Å": {"C1–Co(s)": [1.86, 1.89], "C1–Al(s)": [2.36, 2.39], "C8–Co(s)": [1.86, 1.89], "C8–Al(s)": [2.36, 2.39]}, "own_bonds_Å": {"C1–C2": 1.4, "C2–H3": 1.1, "C2–C4": 1.4, "C4–H5": 1.09, "C4–C6": 1.4, "C6–H7": 1.1, "C6–C8": 1.4}, "bader_charge_e": -1.63, "bader_charges_e": {"C1": -0.84, "C2": -0.02, "H3": 0.04, "C4": -0.01, "H5": 0.03, "C6": -0.02, "H7": 0.04, "C8": -0.84}, "work_function_eV": {"clean": 5.0, "with_it": 4.45}, "d_band_centre_of_the_bonded_atoms_when_clean_eV": -0.72, "moment_of_the_cell_μB": 0.64, "largest_move_of_a_slab_atom_Å": 0.15, "wavenumbers_cm-1": "47 124 211 264 355 369 413 473 542 597 708 827 840 944 1009 1148 1182 1232 1327 1449 1467 3026 3030 3068", "poses_and_their_eV_above_it_on_the_structures_mesh": [["C to 2 Al and 2 Co (×2)", 0.0], ["C to 1 Al and 2 Co (×2)", 0.78]], "structure_Å": "C1 0.00 0.00 1.18; C2 -0.07 -0.13 2.57; H3 0.46 0.60 3.19; C4 -0.78 -1.15 3.22; H5 -0.76 -1.16 4.31; C6 -1.50 -2.16 2.57; H7 -2.01 -2.90 3.19; C8 -1.60 -2.27 1.18; Al(s) 1.70 -1.17 0.03; Al(s) -1.70 1.23 0.03; Co(s) -0.82 -1.12 -0.11; Co(s) 0.74 1.08 -0.15; Al(s) -3.33 -1.07 0.03; Al(s) 0.07 -3.48 0.03; Co(s) -2.37 -3.32 -0.15"}, "notes_on_the_results": {"doubts": ["It has a moment, but r²SCAN+rVV10 would make the whole slab a magnet. So that method ran without spin, and its energy includes rev-vdW-DF2's change with spin, of -0.00 eV."]}, "run_times": ["a search for a fragment's poses with the learned potential PET-MAD (72 atoms): 495 s on 16 vCPUs (AMD EPYC).", "relaxations with a learned potential, and not DFT (72 atoms): 26 s on one shared H100.", "rev-vdW-DF2 relaxation of a slab, 3 runs (64 to 72 atoms): 17 to 74 s each on 16 vCPUs (AMD EPYC, Intel Xeon).", "rev-vdW-DF2 single point on a slab, with a search for lower electronic states, 4 runs (64 to 72 atoms): 11 to 584 s each on 16 vCPUs (AMD EPYC).", "r²SCAN+rVV10 single point on a slab, with a search for lower electronic states, 2 runs (64 to 72 atoms): 62 to 127 s each on 16 vCPUs (AMD EPYC).", "optB88-vdW single point on a slab, with a search for lower electronic states, 2 runs (64 to 72 atoms): 23 to 2,174 s each on 16 vCPUs (AMD EPYC, Intel Xeon).", "RPBE single point on a slab, with a search for lower electronic states, 2 runs (64 to 72 atoms): 15 to 805 s each on 16 vCPUs (AMD EPYC, Intel Xeon).", "rev-vdW-DF2 force constants of an adsorbate by finite differences in the DFT code, 2 runs (72 atoms): 292 to 413 s each on 16 vCPUs (AMD EPYC)."]}